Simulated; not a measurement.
{"formula": "CdSiAs2", "space_group": "I-42d", "property": "point defect", "of": {"defect": "As vacancy"}, "method": {"name": "r²SCAN supercell at one k-point, searched from several starting structures in PBEsol, corrected for its size, and set against HSE06's band edges", "program": "VASP 6.6.1, with our DFT code for the band edges and the permittivity, and pydefect 0.10.1 for the correction", "known_error": "Seven anion vacancies' levels were 0.6 eV from measured ones on average; formation energies were 0.5 eV off for Schottky and Frenkel pairs, nearly all in halides, and a like calculation of neutral oxygen vacancies was 0.8 eV off."}, "notes": ["Charges from +3 to −3 were calculated, in a supercell of 48 atoms whose images lie 10.8 Å apart. There, at one mean-value k-point, away from Γ, VASP relaxed 21 defect structures with PBEsol, and then, with r²SCAN, the best at each charge that the defect held. A relaxation stops, often at its first step in the second functional, once it is predicted to gain under 4 meV more in the first or 8 meV in the second, and that gain is counted. One that runs out of steps may have up to 50 meV left. The size correction (after Kumagai and Oba) uses a static permittivity of 13.5 to 14.1 by axis.", "Only the nearest neighbours are listed, so longer bonds may be left out."], "values": {"host_band_gap_eV": 1.43, "stable_charges": [1, 0, -1], "transition_levels": [{"charges": "+1/0", "above_valence_band_eV": 0.24, "below_conduction_band_eV": 1.19}, {"charges": "0/-1", "above_valence_band_eV": 0.48, "below_conduction_band_eV": 0.94}], "formation_energy_with_fermi_level_at_valence_band_top_eV": {"+3": 2.04, "+2": 2.0, "+1": 1.94, "0": 2.18, "-1": 2.66, "-2": 4.19, "-3": 6.06}, "formation_energy_with_fermi_level_in_mid_gap_eV": 1.94, "growth_for_these_energies": {"favours_the_defect": "most", "chemical_potentials_from_elements_at_0_K_eV": {"As": -0.39}, "in_equilibrium_with": ["elemental Si", "solid Cd₃As₂ from the Materials Project"]}, "opposite_growth": {"chemical_potentials_from_elements_at_0_K_eV": {"As": 0.0}, "in_equilibrium_with": ["elemental As"], "adds_to_formation_energy_eV": 0.39}, "unpaired_electrons": {"+1": 0, "0": 1, "-1": 0}, "capture_of_a_carrier": {"charge_before": 0, "captures": "electron", "zero_phonon_line_eV": 0.95, "relaxation_energy_eV": 0.16, "mean_phonon_energy_meV": 31, "huang_rhys_factor": 5.1, "classical_barrier_to_nonradiative_capture_eV": 0.97, "emission_peak_if_radiative_eV": 0.79, "emission_width_at_300_K_eV": 0.23}}, "structure": {"cell": {"a": 5.918, "c": 10.937}, "sites": [["Cd", "4a", 0, 0, 0], ["Si", "4b", 0, 0, 0.5], ["As", "8d", 0.2905, 0.25, 0.125]], "relaxed_in": "r²SCAN", "starting_structure": "a calculated one from the Materials Project"}, "ground_state": {"method": "r²SCAN", "program": "our DFT code", "energy_above_hull_meV_per_atom": 0, "magnetic_order": "none"}, "notes_on_the_results": {"notes": ["Aligned by the mean electrostatic potential, HSE06's valence-band top lies 0.20 eV below r²SCAN's, and its conduction-band bottom 0.15 eV above r²SCAN's, whose gap is 1.08 eV with the supercell's settings. Unless it is said below, a deep level stays put while those edges move, so its depth changes by that edge's shift.", "At a charge of +1, its 2 nearest Si (at first 2.37 Å away) move about 0.15 Å inwards, and its 2 nearest Cd (at first 2.65 Å away) move about 0.25 Å outwards. At a charge of 0, with one unpaired electron and 59% of the atoms' spin on two Si and four As, one Cd atom nearby moves 1.7 Å towards the site, and then has 2 Si at 2.75 to 2.82 Å, 2 As at 3.10 Å and 1 Cd at 3.42 Å. At a charge of −1, one Cd atom nearby moves 1.8 Å towards the site, and then has 2 Si at 2.64 to 2.73 Å, 2 As at 3.16 Å and 1 Cd at 3.39 Å.", "At a charge of +3 it or the atoms near it can rearrange, but the best such structure that was found misses being stable by 0.10 eV where it comes nearest: its 2 nearest Si (at first 2.37 Å away) move about 0.6 Å outwards, and its 2 nearest Cd (at first 2.65 Å away) move about 0.4 Å outwards.", "At a charge of 0 the defect can capture an electron from the conduction-band bottom, which frees 0.95 eV. The atoms then move, by 2.2 amu^½ Å in mass-weighted distance, and give 0.16 eV to phonons, so the emission peaks at 0.79 eV. Of that relaxation, 0.04 eV is the correction for the cell's size, mostly for the ions' polarisation beyond it. The motion and its forces are only those within the cell. By the forces that set off that motion, the phonons' mean energy is 31 meV, and so the Huang–Rhys factor is 5.1. That makes the band 0.17 eV wide at half its height in the cold, and 0.23 eV at 300 K. The two states' parabolas cross 0.97 eV up, which is the classical barrier to capture without light. Any error in HSE06's gap passes into these energies. Stiff modes rule the phonons' mean energy, so the Huang–Rhys factor is a lower bound. In our tests in GaN, this method's emission peaks were 0.15 to 0.9 eV too low.", "The remaining notes are on the crystal's structure and ground state.", "At its size, the gap in r²SCAN is typically 20 to 40% too narrow, by our tests, and can be under half the real one."]}, "run_times": {"this_property": ["Our DFT code, r²SCAN single point (8 atoms, 75 k-points): 4 s on 4 vCPUs (AMD EPYC).", "Our DFT code, HSE06 single point with band energies (8 atoms, 75 k-points, bands at 4 k-points): 55 s on 16 vCPUs (Intel Xeon).", "Our DFT code, r²SCAN single point with band energies (8 atoms, 5×5×5 k-mesh, bands at 4 k-points): 9 s on 4 vCPUs (AMD EPYC).", "Our DFT code, r²SCAN DFPT Γ-point phonons, permittivity and Born charges with their ground state (8 atoms, 147 k-points, 147-point k-mesh for the density and further k-points of its own for the field's response): 3.1 min on 4 vCPUs (Intel Xeon 6975P-C).", "pydefect, finite-size charge corrections, 26 runs: 2 to 3 s each on 4 vCPUs (AMD EPYC), summing to 54 s.", "Its runs, timed or not, include those on the perfect crystal, and any on an element, but not those behind its hull of competing phases."]}}